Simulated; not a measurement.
{"formula": "Gd7Rh3", "space_group": "P6_3mc", "property": "electric field gradients and quadrupole couplings", "method": {"name": "r²SCAN", "program": "dft", "known_error": "In our tests on 74 crystals, none a known magnet or with a U, 83 quadrupole couplings lay typically 10% from the measured ones, but small ones can be far off, and in four salts with nearly degenerate d orbitals Fe's Mössbauer splittings were mostly 1.6 to 3 times too large."}, "notes": ["The gradients are for atoms at rest. Vzz is the tensor's principal value of largest size. A coupling is the size of eQVzz/h, for the isotope's tabulated quadrupole moment Q (Stone, IAEA, INDC(NDS)-0833, 2021). A site's number counts its element's sites in the structure's order.", "Spin–orbit coupling is left out, which can move the gradients at and beside Gd. In our tests it moved some heavy elements' by next to nothing, and Bi's in Bi₂Se₃ by over half.", "The gradient at Gd1, Gd2 and Gd3 is less sure than the known error says: in our tests on three metals, Gd's was 0.4 to 1.6 times the measured one.", "The gradients are those of the magnetic state, whose order, uneven filling of the orbitals or slight distortion can give a site a gradient or an asymmetry that the structure's symmetry forbids. Where it makes a site's atoms differ, the largest is given. An NQR line leaves out the hyperfine field of that order, which would split it.", "The remaining notes are on the crystal's structure and ground state.", "r²SCAN can choose the wrong magnetic order in a metal."], "caution": "Some of these results are doubtful; see the notes after them.", "values": {"sites": {"Gd1": {"Vzz_1e21_V_per_m2": -1.18, "asymmetry": 0.0, "Vzz_axis": "along c", "isotope": "155Gd", "quadrupole_coupling_size_MHz": 36.2, "highest_NQR_line_MHz": 18.1}, "Gd2": {"Vzz_1e21_V_per_m2": 10.9, "asymmetry": 0.43, "Vzz_axis": "at 81° to its shortest bond (to Rh)", "isotope": "155Gd", "quadrupole_coupling_size_MHz": 336, "highest_NQR_line_MHz": 173}, "Gd3": {"Vzz_1e21_V_per_m2": -6.86, "asymmetry": 0.77, "Vzz_axis": "at right angles to c", "isotope": "155Gd", "quadrupole_coupling_size_MHz": 211, "highest_NQR_line_MHz": 115}, "Rh": {"Vzz_1e21_V_per_m2": 8.81, "asymmetry": 0.65}}}, "structure": {"cell": {"a": 9.865, "c": 6.255}, "sites": [["Gd", "2b", "1/3", "2/3", 0], ["Gd", "6c", 0.1284, 0.8716, 0.2152], ["Gd", "6c", 0.4614, 0.5386, 0.5249], ["Rh", "6c", 0.188, 0.812, 0.7683]], "relaxed_in": "r²SCAN", "starting_structure": "a calculated one from the Open Quantum Materials Database"}, "ground_state": {"method": "r²SCAN", "program": "dft", "energy_above_hull_meV_per_atom": 0, "magnetic_order": "ferromagnetic"}, "notes_on_the_results": {"notes": ["At Rh, a coarser mesh of k-points may change the gradient by up to a quarter, or by 0.04 × 10²¹ V/m² where it is small."]}, "run_times": {"this_property": ["r²SCAN single point with electric field gradients, 2 runs (20 atoms, spin-polarised): 3.2 min (200 k-points) and 5.1 min (490 k-points) on 16 vCPUs (AMD EPYC)."]}}